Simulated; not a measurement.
{"formula": "Ba3Mn2PtO9", "space_group": "R-3m", "property": "relaxed structure and formation energy", "method": {"name": "r²SCAN+U (U = 1.7 eV on Mn)", "program": "dft", "known_error": "On oxides and halides with a U in our tests, it missed measured formation enthalpies by 0.03 eV per atom and volumes by 1% on average. Its competing phases and elements may have used any of our builds. Put on one zero, their energies agreed within 0.13 meV per atom in nine of ten, but about one magnetic run in fifty ended in another state."}, "notes": ["A learned potential took the relaxation's first steps, and DFT finished it. No distortion of lower symmetry was looked for, except any that an order of spins or orbitals brings, so the crystal may be unstable against one.", "The values with spin–orbit coupling rest on a further run, with no atom moved and the spins started along c. All the others leave it out.", "The hull is built from a list of measured and predicted phases of these elements, in the same method. Most of those were relaxed by a learned potential and then loosely by DFT, which in a few left the potential's cell as it was.", "The energies of the metals with a U, and of O₂, F₂ and Cl₂, each have a shift that is fitted to measured formation enthalpies.", "A label such as Ba1 counts that element's sites, in the structure's order.", "The formation energy is relative to bcc Ba, Mn's fitted energy, fcc Pt and O₂'s fitted energy.", "Our list of phases has no other structure of this formula, so none was compared.", "In our tests on oxides, the gap in r²SCAN with a U missed measured ones by 0.5 eV on average, and was about as often too wide as too narrow.", "With spin–orbit coupling a gap in r²SCAN+U is usually too narrow, so it needn't be nearer the real one than the gap without.", "r²SCAN+U can choose the wrong magnetic order, or give one to a crystal that really has none."], "structure": {"cell": {"a": 5.663, "c": 21.804}, "sites": [["Ba", "3a", 0, 0, 0], ["Ba", "6c", 0, 0, 0.2228], ["Mn", "6c", 0, 0, 0.3793], ["Pt", "3b", 0, 0, 0.5], ["O", "9e", 0.5, 0, 0], ["O", "18h", 0.1495, 0.8505, 0.5633]], "relaxed_in": "r²SCAN+U (U = 1.7 eV on Mn)", "before_relaxation": {"source": "a guess, made by putting other elements into another crystal's structure, and relaxing or resizing it with learned potentials", "space_group": "R-3m", "cell": {"a": 5.663, "c": 21.752}, "sites": [["Ba", "3a", 0, 0, 0], ["Ba", "6c", 0, 0, 0.2232], ["Mn", "6c", 0, 0, 0.3794], ["Pt", "3b", 0, 0, 0.5], ["O", "9e", 0.5, 0, 0], ["O", "18h", 0.1497, 0.8503, 0.5635]]}}, "values": {"formation_energy_eV_per_atom": -2.295, "energy_above_hull_meV_per_atom": 7, "band_gap_eV": 1.88, "gap_is_direct": false, "least_direct_gap_eV": 1.98, "density_g_per_cm3": 7.08, "volume_Å3_per_atom": 13.46, "magnetic_order": "antiferromagnetic", "kind_of_order_is_decided_in_this_method": true, "net_moment_μB_per_formula_unit": 0.0, "formation_energy_with_spin_orbit_eV_per_atom": -2.299, "band_gap_with_spin_orbit_eV": 1.76, "dimensions_of_bonding": 3, "is_polar": false, "nearest_neighbours_Å": {"Mn–O": 1.92, "Pt–O": 2.01, "Ba–O": 2.83}, "neighbours": {"Ba1": "12 O (6 at 2.83 and 6 at 2.89 Å) [BaO₁₂ cuboctahedron]", "Ba2": "12 O (6 at 2.84, 3 at 2.91 and 3 at 3.17 Å) [BaO₁₂ anticuboctahedron]", "Mn": "6 O (3 at 1.92 and 3 at 1.93 Å) [MnO₆ octahedron, angles 82 to 95°]", "Pt": "6 O at 2.01 Å [PtO₆ octahedron, angles 78 to 102°]", "O1": "2 Mn at 1.92 Å (180° apart) and 4 Ba (2 at 2.83 and 2 at 2.91 Å)", "O2": "1 Mn at 1.93 Å, 1 Pt at 2.01 Å (Mn–O–Pt 84°) and 4 Ba (2 at 2.84, 1 at 2.89 and 1 at 3.17 Å)"}, "shortest_distances_of_other_pairs_Å": {"Mn–Pt": 2.63, "Ba–Mn": 3.41, "Ba–Pt": 3.49, "Mn–Mn": 3.83}, "lowest_mixture_of_other_formulas": [{"formula": "BaMnO3", "space_group": "P6_3/mmc", "share_of_atoms": 0.667, "formation_energy_eV_per_atom": -2.539, "structure_is_from": "the Materials Project"}, {"formula": "BaPtO3", "space_group": "P6_3cm", "share_of_atoms": 0.333, "formation_energy_eV_per_atom": -1.827, "structure_is_by_analogy": true}], "energy_above_that_mixture_meV_per_atom": 7}, "notes_on_the_results": {"notes": ["Through its 12 O, Ba1 shares faces with 8 Ba and 6 Mn, and corners with 6 Ba and 6 Pt. Through its 12 O, Ba2 shares faces with 7 Ba, 4 Mn and 3 Pt, and corners with 9 Ba and 3 Mn. Through its 6 O, Mn shares faces with 7 Ba and 1 Pt, and corners with 3 Ba and 3 Mn (Mn–O–Mn 180°). Through its 6 O, Pt shares faces with 6 Ba and 2 Mn, and corners with 6 Ba.", "The relaxed crystal is itself among the listed phases, one built by analogy with a form of Ba₃Mn₂IrO₉.", "Occupations of the d shells' natural orbitals, out of 1 for each spin, with U = 1.7 eV on Mn: Mn, majority 0.99 × 3, 0.48 × 2 and minority 0.31 × 2, 0.15 × 3.", "The band gap is indirect, from the zone-boundary point k = (0, 0.5, 1) to a point near k = (0.29, 0.33, 1.13). The least direct gap lies at a point near k = (0.23, 0.24, 1.41). Here k is in the reciprocal axes of the conventional cell."]}, "run_times": {"relaxation_and_ground_state": ["The learned potential PET-OMat, first guess at the structure, which DFT may not use (15 atoms): 13 s on 4 vCPUs (AMD EPYC).", "r²SCAN+U single point, 8 runs: from 8 s (15 atoms, 4×4×4 k-mesh, light settings) to 34 s (15 atoms, 196 k-points, spin-polarised) on 4 vCPUs (AMD EPYC), summing to 2.6 min.", "r²SCAN+U single point, 4 runs (30 atoms, 32 k-points, spin-polarised, light settings): 11 to 15 s each on 16 vCPUs (AMD EPYC), summing to 54 s.", "r²SCAN+U relaxation, 2 runs (15 atoms, spin-polarised): 11 s (50 k-points, 6 steps) and 15 s (4×4×4 k-mesh, 5 steps) on 16 vCPUs (AMD EPYC).", "r²SCAN+U single point with band energies, 3 runs (15 atoms, 196 k-points, spin-polarised): from 21 s (bands at 28 k-points) to 22 s (bands at 52 k-points) on 16 vCPUs (AMD EPYC), summing to 64 s.", "r²SCAN+U single point with band energies (15 atoms, 36 k-points, bands at 12 k-points, spin-polarised): 25 s on 4 vCPUs (AMD EPYC).", "r²SCAN+U+SOC single point with band energies, 2 runs (15 atoms, 36 k-points): 15 s (bands at 12 k-points) and 22 s (with a search for the band edges over many further k-points) on 16 vCPUs (AMD EPYC).", "Together these used 61 vCPU-minutes."]}}